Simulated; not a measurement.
{"material": "amorphous SiO₂/largely crystalline HfO₂ with an oxide layer of 75% Ga and 25% Ge", "family": "dipole layers between amorphous silica and largely crystalline hafnia", "design": {"dopant": "Ge", "codopant": "Ga", "share": 75}, "added_cations_1e14_per_cm2": {"Ga": 5.44, "Ge": 1.81}, "method": "Learned potentials made this structure. NEP89 quenched the two films, and PET-MAD relaxed them, and then, with every mass set to 25 u, melted the middle of the stack at 5000 K, held it at 3200 K for 4.5 ps, cooled it to 1400 K in 9 ps and then to 100 K, and relaxed it. r²SCAN at 500 eV (PAW, Γ point, dipole correction) then relaxed it for up to 12 steps, towards 0.12 eV/Å. Atoms tagged 0 stayed where the potentials put them, and those tagged 2 moved as one body. The undoped stacks' and crystalline oxides' values were calculated beforehand in the DFT code, with the same PAW files. A threshold shift is the vacuum step of a blank, which is the same stack with a layer of HfO₂, less this stack's.", "check_against_measurements": "This method missed its check: for six elements, differences between mean shifts were 0.32 V off, where 0.25 was allowed and predicting no change gives 0.44. That supports a large change's direction, and not its size. The other quantities are unchecked. No measured shift was compared for Ga. No measured shift was compared for Ge.", "limits": "There is no silicon channel, gate metal or fixed charge, and the layer was put at the interface by hand. The potentials have no explicit long-range electrostatics. PET-MAD's energies favour large dipoles more than r²SCAN's do, so it probably exaggerates differences between layers. The slab's free faces can set its gap. The melt's height is fixed by an assumed volume for each oxide, which the added thickness mostly repeats.", "note": "This is one small glass. Its step scatters from glass to glass by 0.6 to 1.2 V, depending on the layer, so only the mean of many is a prediction. A state's shares are as the DFT code divides it among the atoms, and another division would give other shares.", "zero_of_the_shifts": "The blank only adds HfO₂ to HfO₂, which should shift nothing, yet its vacuum step lies 0.26 ± 0.05 V from that of the stack with no layer, for an unknown cause. So the zero of these shifts is unsure by about that much, and those from the blank were mostly more negative than the measured ones.", "threshold_shift_of_all_cells_V": {"mean": 0.175, "standard_error": 0.072, "cells": 128, "mean_from_the_stack_with_no_layer": 0.44}, "r2SCAN": {"vacuum_step_hafnia_less_silica_eV": -1.25, "slab_gap_eV": 3.981, "highest_filled_state_shares": {"O": 0.96, "Si": 0.03, "Hf": 0.0, "Ga": 0.01, "Ge": 0.0}, "lowest_empty_state_shares": {"O": 0.59, "Si": 0.03, "Hf": 0.11, "Ga": 0.2, "Ge": 0.07}, "threshold_shift_V": -0.101, "largest_force_left_eV_per_angstrom": 0.118, "dopants": {"Ga": {"effective_coordination_number": 4.19, "oxygen_bond_angstrom": 1.883, "share_of_its_oxygens_on_Si": 0.32, "share_of_its_oxygens_on_Hf": 0.5}, "Ge": {"effective_coordination_number": 4.65, "oxygen_bond_angstrom": 1.821, "share_of_its_oxygens_on_Si": 0.12, "share_of_its_oxygens_on_Hf": 0.5}}, "Si_O_Si_bridges": 43, "oxygens_on_one_Si": 10, "O_O_bonds": 0}, "structure_from_the_learned_potentials": {"cell_angstrom": [10.5, 10.5, 28.0], "elements": "O O O O Si O O Si O Si O Si O O O O O Si Si O O Si Si Si O Si O O O Si O O O Si Si O O O Si O Si O O Si O Si O O Si O O O O O Si O O O O O O Si O Si Si O O O Si O O Si O O Hf O O O O O Hf O Hf Hf O O O Hf Hf O Hf Hf O O Hf Hf O O O O O O O O O Hf O O Hf Hf O O O O O O O Hf O O O Hf Hf Hf O Hf Hf O O O Hf O O O Hf O O O Hf O Hf O Hf O O O Ga O O O Ga O Ga O O O Ga Ge Ge O O Ga O Ga O", "tags": "111010101100111010101010011111110101000001110000000000011001110011110001112212122212112122222111111122121221212212112121112111222212211221112122111111111111111111111", "positions_angstrom": [[4.623, 4.663, 11.255], [7.589, 8.18, 9.571], [0.292, 6.206, 12.024], [5.884, 2.443, 5.295], [0.515, 2.202, 11.245], [0.564, 1.267, 5.21], [2.518, 1.648, 14.307], [8.22, 1.629, 8.095], [8.85, 6.267, 9.471], [5.579, 3.601, 11.932], [4.979, 0.571, 7.06], [3.121, 4.092, 7.478], [7.498, 1.227, 12.246], [1.143, 9.869, 9.628], [0.882, 7.354, 9.606], [8.508, 2.124, 5.056], [1.56, 8.564, 11.895], [9.2, 8.319, 5.672], [1.617, 8.54, 8.773], [8.0, 7.351, 5.066], [5.442, 0.676, 9.744], [5.835, 0.018, 8.314], [8.234, 7.209, 10.782], [1.862, 1.843, 8.572], [3.276, 1.653, 5.426], [4.534, 7.885, 8.747], [8.321, 1.826, 9.658], [3.317, 4.9, 8.881], [2.71, 6.277, 11.058], [3.898, 5.611, 10.217], [9.527, 2.7, 11.656], [4.959, 6.778, 9.823], [7.012, 6.582, 7.343], [1.309, 7.03, 11.132], [3.934, 6.487, 5.965], [3.176, 8.608, 9.216], [9.583, 1.3, 7.292], [5.411, 6.386, 5.271], [4.66, 1.943, 6.245], [0.157, 7.94, 5.023], [6.974, 6.236, 5.742], [0.805, 0.697, 11.848], [3.187, 1.896, 9.513], [8.045, 2.28, 11.165], [1.915, 0.639, 7.481], [9.534, 1.0, 5.688], [1.792, 3.168, 7.61], [2.84, 7.321, 5.106], [8.152, 7.243, 8.304], [7.395, 0.229, 7.907], [2.162, 9.77, 5.22], [4.149, 7.168, 7.407], [7.429, 4.682, 5.424], [3.195, 5.057, 6.19], [1.643, 8.293, 5.603], [3.274, 0.03, 11.274], [6.049, 4.139, 13.452], [9.048, 9.944, 5.421], [7.467, 2.858, 7.337], [7.343, 6.218, 11.715], [6.982, 3.491, 11.131], [3.6, 0.474, 14.732], [4.41, 3.12, 7.334], [1.981, 0.748, 5.835], [4.174, 1.214, 10.605], [0.652, 2.052, 9.63], [5.612, 8.957, 8.349], [1.389, 3.361, 11.936], [7.337, 3.072, 5.729], [9.196, 7.953, 7.275], [1.437, 8.235, 7.2], [1.717, 10.064, 11.149], [7.828, 7.122, 14.46], [2.273, 8.344, 17.272], [2.209, 0.466, 22.549], [0.457, 6.865, 22.973], [6.042, 0.739, 17.734], [2.213, 9.713, 20.965], [3.624, 0.574, 16.347], [5.71, 9.72, 20.961], [9.208, 0.468, 22.547], [5.71, 7.194, 21.162], [7.53, 2.09, 17.584], [5.709, 0.47, 22.546], [7.094, 3.082, 19.271], [0.771, 3.16, 19.283], [5.709, 1.944, 21.156], [7.107, 0.889, 14.124], [7.46, 8.307, 21.445], [7.46, 4.425, 22.918], [5.709, 5.72, 22.55], [0.461, 3.053, 21.447], [3.961, 4.424, 22.922], [1.368, 0.551, 17.965], [7.681, 6.945, 16.549], [0.194, 2.065, 17.761], [6.824, 5.915, 18.03], [2.196, 5.944, 16.631], [1.298, 4.53, 14.545], [0.854, 6.008, 18.801], [0.459, 4.423, 22.918], [9.21, 7.188, 21.152], [0.259, 2.574, 15.745], [7.462, 6.867, 22.972], [9.098, 8.202, 17.348], [7.46, 3.057, 21.444], [2.209, 7.186, 21.159], [5.568, 3.329, 17.066], [3.958, 8.305, 21.449], [9.186, 4.077, 15.627], [7.46, 9.675, 22.92], [0.458, 9.672, 22.916], [9.046, 0.757, 18.146], [2.21, 1.936, 21.157], [5.748, 8.264, 17.182], [3.984, 5.692, 18.644], [3.957, 6.866, 22.977], [5.74, 4.55, 18.877], [9.211, 1.939, 21.157], [9.579, 5.899, 16.422], [3.933, 0.376, 19.087], [2.186, 4.569, 18.793], [3.959, 3.056, 21.447], [3.998, 7.206, 17.357], [7.46, 8.864, 19.344], [2.27, 9.635, 18.868], [2.209, 5.716, 22.55], [5.709, 4.472, 20.963], [3.959, 1.616, 22.973], [3.961, 9.674, 22.922], [4.137, 1.815, 17.752], [7.458, 1.617, 22.971], [9.207, 9.716, 20.962], [3.65, 3.97, 14.918], [5.675, 9.56, 18.794], [9.21, 4.466, 20.961], [0.459, 1.614, 22.976], [0.391, 8.684, 19.174], [0.455, 7.207, 17.343], [2.368, 3.056, 17.112], [9.209, 5.719, 22.544], [4.748, 2.194, 11.77], [0.46, 8.302, 21.444], [2.212, 4.465, 20.966], [4.016, 8.352, 19.229], [9.184, 4.542, 13.626], [7.587, 5.565, 13.387], [0.134, 8.233, 14.618], [9.01, 8.205, 11.832], [4.65, 6.088, 15.727], [0.395, 4.603, 12.827], [9.088, 3.373, 17.524], [9.019, 8.393, 13.678], [3.042, 9.581, 14.212], [7.788, 2.25, 15.502], [3.946, 3.244, 19.288], [9.158, 9.473, 18.864], [1.998, 2.991, 15.27], [2.898, 5.617, 15.014], [8.114, 9.827, 14.393], [7.288, 4.965, 15.55], [5.507, 4.372, 15.381], [2.702, 6.805, 13.817], [1.769, 8.373, 13.902], [5.148, 0.743, 14.284]]}, "structure_after_r2SCAN": {"cell_angstrom": [10.5, 10.5, 28.0], "elements": "O O O O Si O O Si O Si O Si O O O O O Si Si O O Si Si Si O Si O O O Si O O O Si Si O O O Si O Si O O Si O Si O O Si O O O O O Si O O O O O O Si O Si Si O O O Si O O Si O O Hf O O O O O Hf O Hf Hf O O O Hf Hf O Hf Hf O O Hf Hf O O O O O O O O O Hf O O Hf Hf O O O O O O O Hf O O O Hf Hf Hf O Hf Hf O O O Hf O O O Hf O O O Hf O Hf O Hf O O O Ga O O O Ga O Ga O O O Ga Ge Ge O O Ga O Ga O", "tags": "111010101100111010101010011111110101000001110000000000011001110011110001112212122212112122222111111122121221212212112121112111222212211221112122111111111111111111111", "positions_angstrom": [[4.68, 4.52, 11.085], [7.598, 8.137, 9.595], [0.298, 5.982, 11.893], [5.884, 2.443, 5.295], [0.51, 2.015, 11.235], [0.564, 1.267, 5.21], [2.476, 1.269, 14.088], [8.22, 1.629, 8.095], [8.858, 6.219, 9.418], [5.552, 3.462, 11.857], [4.979, 0.571, 7.06], [3.121, 4.092, 7.478], [7.501, 0.977, 12.134], [1.08, 9.723, 9.627], [0.947, 7.181, 9.532], [8.508, 2.124, 5.056], [1.51, 8.381, 11.854], [9.2, 8.319, 5.672], [1.626, 8.442, 8.77], [8.0, 7.351, 5.066], [5.415, 0.636, 9.75], [5.835, 0.018, 8.314], [8.231, 7.091, 10.75], [1.862, 1.843, 8.572], [3.276, 1.653, 5.426], [4.552, 7.87, 8.748], [8.372, 1.796, 9.643], [3.29, 4.921, 8.853], [2.774, 6.198, 11.075], [3.937, 5.572, 10.178], [9.533, 2.516, 11.697], [4.991, 6.748, 9.805], [7.012, 6.582, 7.343], [1.325, 6.857, 11.066], [3.934, 6.487, 5.965], [3.179, 8.563, 9.227], [9.583, 1.3, 7.292], [5.411, 6.386, 5.271], [4.66, 1.943, 6.245], [0.157, 7.94, 5.023], [6.974, 6.236, 5.742], [0.74, 0.509, 11.838], [3.177, 1.881, 9.52], [8.06, 2.117, 11.164], [1.915, 0.639, 7.481], [9.534, 1.0, 5.688], [1.792, 3.168, 7.61], [2.84, 7.321, 5.106], [8.152, 7.243, 8.304], [7.395, 0.229, 7.907], [2.162, 9.77, 5.22], [4.149, 7.168, 7.407], [7.429, 4.682, 5.424], [3.195, 5.057, 6.19], [1.643, 8.293, 5.603], [3.213, -0.068, 11.234], [5.982, 4.036, 13.354], [9.048, 9.944, 5.421], [7.467, 2.858, 7.337], [7.304, 6.085, 11.622], [6.996, 3.32, 11.148], [3.57, 0.115, 14.527], [4.41, 3.12, 7.334], [1.981, 0.748, 5.835], [4.121, 1.127, 10.596], [0.638, 1.928, 9.62], [5.62, 8.953, 8.356], [1.407, 3.166, 11.898], [7.337, 3.072, 5.729], [9.196, 7.953, 7.275], [1.437, 8.235, 7.2], [1.673, 9.897, 11.138], [7.762, 6.847, 14.392], [2.237, 7.932, 17.048], [2.153, 0.028, 22.324], [0.4, 6.427, 22.748], [6.0, 0.34, 17.539], [2.156, 9.275, 20.739], [3.571, 0.193, 16.138], [5.654, 9.282, 20.736], [9.152, 0.03, 22.322], [5.653, 6.755, 20.937], [7.496, 1.688, 17.39], [5.653, 0.032, 22.32], [7.044, 2.659, 19.062], [0.723, 2.729, 19.052], [5.653, 1.505, 20.93], [7.07, 0.543, 13.974], [7.404, 7.869, 21.22], [7.404, 3.987, 22.693], [5.653, 5.282, 22.325], [0.405, 2.615, 21.222], [3.904, 3.986, 22.696], [1.306, 0.122, 17.735], [7.594, 6.58, 16.456], [0.161, 1.657, 17.51], [6.745, 5.537, 17.937], [2.164, 5.5, 16.52], [1.236, 4.198, 14.434], [0.779, 5.606, 18.62], [0.403, 3.985, 22.693], [9.154, 6.75, 20.927], [0.189, 2.18, 15.494], [7.406, 6.429, 22.747], [9.046, 7.83, 17.171], [7.404, 2.619, 21.219], [2.153, 6.748, 20.934], [5.507, 2.936, 16.877], [3.902, 7.867, 21.224], [9.111, 3.731, 15.453], [7.404, 9.237, 22.695], [0.402, 9.234, 22.69], [8.998, 0.353, 17.932], [2.153, 1.498, 20.932], [5.708, 7.852, 16.984], [3.923, 5.278, 18.492], [3.901, 6.428, 22.752], [5.665, 4.129, 18.683], [9.154, 1.501, 20.932], [9.524, 5.512, 16.293], [3.879, -0.049, 18.864], [2.11, 4.173, 18.567], [3.903, 2.618, 21.221], [3.941, 6.79, 17.205], [7.408, 8.457, 19.12], [2.214, 9.224, 18.642], [2.153, 5.278, 22.325], [5.653, 4.033, 20.738], [3.903, 1.178, 22.748], [3.905, 9.236, 22.697], [4.087, 1.407, 17.554], [7.402, 1.179, 22.745], [9.151, 9.278, 20.737], [3.596, 3.579, 14.75], [5.626, 9.157, 18.579], [9.154, 4.027, 20.736], [0.403, 1.176, 22.751], [0.344, 8.277, 18.964], [0.385, 6.812, 17.154], [2.286, 2.64, 16.896], [9.153, 5.281, 22.319], [4.701, 2.078, 11.78], [0.404, 7.864, 21.219], [2.156, 4.027, 20.74], [3.97, 7.939, 19.018], [9.125, 4.369, 13.503], [7.523, 5.364, 13.262], [0.128, 7.839, 14.613], [9.048, 8.0, 11.832], [4.592, 5.698, 15.576], [0.342, 4.398, 12.728], [9.052, 2.958, 17.326], [9.019, 8.088, 13.675], [3.049, 9.212, 14.01], [7.696, 1.933, 15.301], [3.879, 2.815, 19.076], [9.108, 9.083, 18.667], [1.936, 2.606, 15.054], [2.84, 5.216, 14.885], [8.142, 9.545, 14.341], [7.24, 4.629, 15.478], [5.463, 4.028, 15.246], [2.64, 6.456, 13.742], [1.742, 8.031, 13.846], [5.114, 0.383, 14.091]]}, "run_times": ["melt and quench of 2 cells with the learned potential PET-MAD, 64 runs (165 atoms): 2,608 to 5,691 s each on 4 vCPUs (AMD EPYC, Intel Xeon).", "r²SCAN relaxation, 128 runs (165 atoms): 103 to 816 s each on 16 vCPUs (AMD EPYC, Intel Xeon).", "HSE06 single point, 4 runs (165 atoms): 396 to 759 s each on 16 vCPUs (AMD EPYC)."]}